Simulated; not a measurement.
{"formula": "Ba3Rh2RuO9", "space_group": "R3m", "property": "band gap", "method": {"name": "HSE06, without phonons or spin–orbit coupling", "program": "dft", "known_error": "In our one test on a magnet of a 4d or 5d metal HSE06's gap was about 2 eV wider than the measured one, and in 44 magnetic insulators of 3d metals it missed by 0.7 eV on average."}, "notes": ["The least direct gap is taken within one spin.", "Coordinates of k are in the reciprocal axes of the conventional cell.", "The remaining notes are on the crystal's structure and ground state.", "r²SCAN can choose the wrong magnetic order, or give one to a crystal that really has none."], "caution": "Some of these results are doubtful; see the notes after them.", "structure": {"cell": {"a": 5.762, "c": 21.682}, "sites": [["Ba", "3a", 0, 0, 0], ["Ba", "3a", 0, 0, 0.2146], ["Ba", "3a", 0, 0, 0.4362], ["Rh", "3a", 0, 0, 0.7189], ["Rh", "3a", 0, 0, 0.835], ["Ru", "3a", 0, 0, 0.6018], ["O", "9b", 0.1567, 0.8433, 0.7776], ["O", "9b", 0.1636, 0.8364, 0.5535], ["O", "9b", 0.1779, 0.8221, 0.3258]], "relaxed_in": "r²SCAN", "starting_structure": "a guess, made by putting other elements into another crystal's structure, and relaxing or resizing it with learned potentials"}, "values": {"band_gap_eV": 1.4, "gap_type": "indirect", "valence_top_at": "zone-boundary point k = (0, 0, 1.5)", "conduction_bottom_at": "Γ", "least_direct_gap_eV": 1.46, "least_direct_gap_at": "Γ"}, "ground_state": {"method": "r²SCAN", "program": "dft", "energy_above_hull_meV_per_atom": 0, "band_gap_eV": 0.09, "magnetic_order": "ferromagnetic", "kind_of_order_is_decided_in_this_method": false}, "notes_on_the_results": {"notes": ["Both edges belong to the majority spin.", "HSE06 can hold up moments and open a false gap in a compound of a 4d or 5d metal that is really a metal, as many ruthenates and molybdates are.", "The remaining notes are on the crystal's structure and ground state.", "The magnetic order is undecided, since the lowest states are too close to rank with confidence.", "The Ru ions lie on a symmetry axis and, by a rough count from the net moment, may have their d level partly filled, and no run started from a Jahn–Teller distortion that alternates from ion to ion. So r²SCAN could have missed a gap that needs such a distortion, or an order of the orbitals or charges.", "The ground state leaves out spin–orbit coupling, which is strong on Ru, and can change or remove the moments, and with them the order and any gap."]}, "run_times": {"this_property": ["HSE06 single point with band energies (15 atoms, 49 k-points, bands at 4 k-points, spin-polarised): 92 s on 16 vCPUs (AMD EPYC)."]}}